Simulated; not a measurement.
{"formula": "Pd6Ag2BAs", "space_group": "R-3", "property": "relaxed structure and formation energy", "method": {"name": "r²SCAN", "program": "dft", "known_error": "On alloys and other crystals with few anions or none in our tests, it missed measured formation enthalpies by 0.05 eV per atom and volumes by 1.5% on average. Its competing phases and elements may have used any of our builds. Put on one zero, their energies agreed within 0.13 meV per atom in nine of ten, but about one magnetic run in fifty ended in another state."}, "notes": ["The hull is built from a list of measured and predicted phases of these elements, in the same method. Most of those were relaxed by a learned potential and then loosely by DFT, which in a few left the potential's cell as it was.", "In our tests the cohesive energies of 22 transition metals missed by 0.4 eV per atom on average, and a compound carries its elements' errors in proportion.", "The states at the Fermi level are averaged over about 0.1 eV.", "Our list of phases has no other structure of this formula, so none was compared."], "structure": {"cell": {"a": 6.564, "c": 12.569}, "sites": [["Pd", "18f", 0.0417, 0.2723, 0.0982], ["Ag", "6c", 0, 0, 0.2877], ["B", "3a", 0, 0, 0], ["As", "3b", 0, 0, 0.5]], "relaxed_in": "r²SCAN", "before_relaxation": {"source": "a calculated one from the Alexandria database", "space_group": "P-1", "cell": {"a": 5.537, "b": 5.754, "c": 5.867, "alpha": 73.7, "beta": 73.5, "gamma": 65.74}, "sites": [["Pd", "2i", 0.1474, 0.8597, 0.317], ["Pd", "2i", 0.2534, 0.658, 0.8758], ["Pd", "2i", 0.3102, 0.1538, 0.8266], ["Ag", "2i", 0.2143, 0.3176, 0.3146], ["B", "1a", 0, 0, 0], ["As", "1h", 0.5, 0.5, 0.5]]}}, "values": {"formation_energy_eV_per_atom": -0.213, "energy_above_hull_meV_per_atom": 46, "cohesive_energy_eV_per_atom": 4.15, "band_gap_eV": 0.0, "states_at_fermi_level_per_eV_per_atom": 0.27, "unenhanced_sommerfeld_coefficient_mJ_per_K2_per_mol_of_atoms": 0.63, "density_g_per_cm3": 9.99, "volume_Å3_per_atom": 15.63, "magnetic_order": "none", "dimensions_of_bonding": 3, "is_polar": false, "nearest_neighbours_Å": {"Pd–B": 2.07, "Pd–As": 2.48, "Ag–As": 2.67}, "neighbours": {"Pd": "1 B at 2.07 Å, 1 As at 2.48 Å, 3 Ag (1 at 2.76, 1 at 2.91 and 1 at 2.95 Å) and 7 Pd (4 at 2.89, 1 at 2.93 and 2 at 2.98 Å)", "Ag": "1 As at 2.67 Å and 9 Pd (3 at 2.76, 3 at 2.91 and 3 at 2.95 Å)", "B": "6 Pd at 2.07 Å [BPd₆ octahedron]", "As": "6 Pd at 2.48 Å and 2 Ag at 2.67 Å [AsPd₆Ag₂ cube]"}, "shortest_distances_of_other_pairs_Å": {"Ag–Ag": 3.96}, "lowest_mixture_of_other_formulas": [{"formula": "Pd3As", "space_group": "I-4", "share_of_atoms": 0.4, "formation_energy_eV_per_atom": -0.368, "structure_is_from": "the Materials Project"}, {"formula": "PdAg3", "space_group": "P4/mmm", "share_of_atoms": 0.267, "formation_energy_eV_per_atom": -0.075, "structure_is_by_analogy": true}, {"formula": "Pd2B", "space_group": "Pnnm", "share_of_atoms": 0.2, "formation_energy_eV_per_atom": -0.277, "structure_is_from": "the Materials Project"}, {"formula": "Pd3B", "space_group": "Pnma", "share_of_atoms": 0.133, "formation_energy_eV_per_atom": -0.266, "structure_is_from": "the Materials Project"}], "energy_above_that_mixture_meV_per_atom": 46}, "notes_on_the_results": {"notes": ["DFT reaches this structure both by itself and after a learned potential has taken the relaxation's first steps. No distortion of lower symmetry was looked for, except any that an order of spins or orbitals brings, so the crystal may be unstable against one.", "The crystal's relaxation began in space group P-1 with 10 atoms in the primitive cell, and ended within 0.03 Å of the higher symmetry of space group R-3.", "The formation energy is relative to fcc Pd (ferromagnetic in r²SCAN, unlike the real metal; the moments lower that metal by about 10 meV per Pd atom), fcc Ag, α-rhombohedral B and black As (not its usual form).", "No lower state came from starting with parallel spins.", "Its electrons could fill whole bands, but these overlap the next by at least 0.71 eV."]}, "run_times": {"relaxation_and_ground_state": ["The learned potential PET-MAD, first guess at the structure, which DFT may not use (10 atoms): 15 s on 4 vCPUs (AMD EPYC).", "r²SCAN single point, 2 runs (10 atoms, spin-polarised): 19 s (64 k-points) and 19 s (4×4×4 k-mesh) on 4 vCPUs (AMD EPYC).", "r²SCAN single point, 3 runs (10 atoms, 240 k-points, light settings): from 9 s to 14 s (spin-polarised) on 16 vCPUs (AMD EPYC), summing to 37 s.", "r²SCAN relaxation, 5 runs (10 atoms): from 11 s (96 k-points, 2 steps) to 39 s (252 k-points, 11 steps) on 16 vCPUs (AMD EPYC), summing to 1.9 min.", "r²SCAN single point with band energies, 3 runs (10 atoms, 288 k-points): from 15 s (bands at 45 k-points) to 26 s (bands at 684 k-points) on 16 vCPUs, summing to 57 s.", "Together these used 58 vCPU-minutes."]}}